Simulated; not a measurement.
{"film": "amorphous In–Ga–Zn oxide (In:Ga:Zn = 4:1:1)", "defect": "an oxygen vacancy", "method": "Plane-wave PAW DFT in VASP 6.6.1, with the potentials In_d, Ga_d_GW, Zn, O and H, at 450 eV, in a periodic amorphous cell of about 72 metal atoms, made self-consistent at the one k-point (¼, ¼, ¼). Each run begins with a rough one in PBEsol, which in a charged cell gives a BRMIX warning, as it starts from neutral atoms. Every run is a single point at a structure that r²SCAN relaxed in our DFT code, in a cell that a learned potential had quenched. A defect's structure is a minimum from a search about one site. It needn't be the lowest there, nor its charge the stable one. The cell has one defect for about 100 O, and a uniform background cancels any charge. Its O are matched to the perfect film's by the least movement, which also names any vacant site, and a distance from the defect is from the nearest of that site and its H. r²SCAN and LAK are meta-GGAs, and HSE06 is a screened hybrid. A quadrupole coupling, as NMR sees it, is C_Q = eQV_zz/h, where V_zz is the largest principal value in size of the electric field gradient at the nucleus, with the atoms at rest and no spin. η is that tensor's asymmetry, from 0 to 1, and near 1 the sign of C_Q means little. Q is 2.85783 for ²H, −25.58 for ¹⁷O, 772 for ¹¹⁵In, 107 for ⁷¹Ga and 122 for ⁶⁷Zn, in mb (Pyykkö, Mol. Phys. 116, 1328, 2018), the last good to 8%. The cores are frozen, so their polarisation is left out. The atoms described are any H, any hydroxyl's O, the nearest metal to any H on metal and, where electrons are trapped, the nearby metal or pair of metals whose spheres gain most s electrons in r²SCAN. Beside an H, those must also match the metals that hold the electrons in our DFT code. If that leaves no O or no metal, the most changed one is added, which is that within 4 Å whose 1s level the defect moves most, up or down. In, Ga and Zn count as bonded to O within 2.65, 2.35 and 2.5 Å, and to H within 2.45, 2.2 and 2.25, and H to O within 1.3.", "film's_making": "The film is modelled by 7 cubic, periodic and stoichiometric cells of 174 atoms, with no surface and no hydrogen of their own. A learned potential cooled each from a melt, at 10 K/ps from 1,900 to 700 K, at no pressure. 1 more of this film's cells was dropped for beginning to crystallise. r²SCAN relaxed the cells to zero pressure, though a cube keeps a shear stress of about 1 GPa, and aged them: it put a vacancy (neutral, and +2) or a proton at each O, or a hydride beside each metal atom, relaxed, undid that and relaxed again, and kept any form that was over 0.04 eV lower with no O–O or metal–metal bond. A wider search can still find lower ones. A sputtered or ALD film isn't made so, and its structure may differ.", "known_errors": "Against PySCF's r²SCAN with all electrons in 11 small molecules, the gradients at In, Ga and Zn were on average 10 to 12% too small with the usual potentials, and 2 to 4% with semicore ones, which free the next s and p shells. With either they were about 4% too small at O, and 3% too large at H. In four cells of amorphous InGaZnO₄, semicore potentials raised In's by 10%, Ga's by 9% and Zn's by 4%. No value here is corrected for that. In five defects' cells with the usual potentials, a cutoff of 600 eV or four k-points moved an element's in r²SCAN by under 1% on average. No larger cell was tried, and no second code has repeated a film.", "lab_check": "Against seven measured couplings of Zn, Ga and O in crystalline oxides and hydroxides, r²SCAN's median miss was 20%, which misses our bar of 15%, LAK's 20% and HSE06's 18%. r²SCAN's were 20 to 26% too small at three Ga, 43% at the one Zn, and up to 17% too large at three O. With semicore potentials, which we tried afterwards, its median miss was 18%. We found none at In or H, or in a film.", "series": "Quadrupole couplings: oxygen vacancies in amorphous In–Ga–Zn oxide (In:Ga:Zn = 4:1:1)", "cell": {"name": "cell 3, site 163", "atoms_with_no_defect": "In48 Ga12 Zn12 O102", "side_Å": 13.18, "film's_density_g/cm³": 6.37}, "charge": "0", "metals_about_the_vacant_site_in_the_perfect_film": "In4", "atoms_within_4_Å_of_the_defect_or_described_below,_by_their_numbers_in_this_cell,_xyz_in_Å": "the vacant site: 0.00 0.00 0.00; In 17: 1.15 0.74 -0.85; In 40: -1.11 -1.43 -0.74; In 41: -0.78 1.55 1.34; O 123: -0.71 -1.94 1.30; O 166: 2.39 0.04 0.86; In 31: 1.23 -1.47 1.78; O 116: 1.05 2.49 0.49; O 125: 0.07 0.27 2.88; O 113: -2.68 1.02 0.51; O 145: -1.59 -0.42 -2.44; O 142: 2.34 -0.72 -1.87; O 119: 0.33 2.17 -2.22; O 133: 2.23 -2.56 0.24; O 76: -1.41 3.29 0.11; O 120: -0.29 -3.17 -1.73; O 134: -3.04 -2.06 0.13; Ga 55: -3.56 -0.49 1.06; In 37: 1.82 -2.96 -1.83; In 4: -1.18 1.38 -3.48", "about_this_form": ["In r²SCAN this form's highest filled level lies over the conduction edge or within 0.3 eV of it, so in a larger cell the band may take its electrons."], "nuclei": [{"nucleus": "¹⁷O of atom 123", "is": "the most changed O within 4 Å", "neighbours_(and_how_many_O_each_metal_has)": "In at 2.05 Å (5 O), In at 2.07 Å (5 O), In at 2.14 Å (4 O)", "from_the_defect_Å": 2.44, "in_the_perfect_film": "In at 2.00 Å (5 O), In at 2.06 Å (6 O), In at 2.19 Å (5 O)", "moved_from_there_Å": 0.18, "in_the_perfect_film_in_r²SCAN": {"C_Q_MHz": 4.72, "η": 0.73}, "C_Q_MHz": {"r²SCAN": 4.97, "LAK": 4.58, "HSE06": 5.14}, "η": {"r²SCAN": 0.37, "LAK": 0.39, "HSE06": 0.39}}, {"nucleus": "¹¹⁵In of atom 17", "is": "a metal with a share of the trapped electrons", "neighbours": "O at 2.14, 2.15, 2.20 and 2.22 Å; nearest metal In at 3.02 Å", "from_the_defect_Å": 1.61, "in_the_perfect_film": "O at 2.10, 2.13, 2.13, 2.15, 2.21 and 2.40 Å; nearest metal Zn at 3.19 Å", "moved_from_there_Å": 0.51, "s_electrons_gained_in_r²SCAN": 0.11, "in_the_perfect_film_in_r²SCAN": {"C_Q_MHz": 153, "η": 0.68}, "C_Q_MHz": {"r²SCAN": 192, "LAK": 164, "HSE06": 183}, "η": {"r²SCAN": 0.77, "LAK": 0.87, "HSE06": 0.84}}, {"nucleus": "¹¹⁵In of atom 40", "is": "a metal with a share of the trapped electrons", "neighbours": "O at 2.04, 2.14, 2.17 and 2.21 Å; nearest metal In at 3.14 Å", "from_the_defect_Å": 1.96, "in_the_perfect_film": "O at 2.05, 2.09, 2.15, 2.16 and 2.19 Å; nearest metal Ga at 3.17 Å", "moved_from_there_Å": 0.16, "s_electrons_gained_in_r²SCAN": 0.06, "in_the_perfect_film_in_r²SCAN": {"C_Q_MHz": -184, "η": 0.79}, "C_Q_MHz": {"r²SCAN": -287, "LAK": -280, "HSE06": -303}, "η": {"r²SCAN": 0.03, "LAK": 0.1, "HSE06": 0.07}}], "other_atoms_within_4_Å": {"columns": "the atom (and its neighbours), its distance from the defect in Å, C_Q in MHz in the perfect film in r²SCAN, the same here in r²SCAN, LAK and HSE06, and η here in r²SCAN", "rows": ["In 41 (5 O, was 6 O) 2.19 114 95 90 99 0.87", "O 166 (In3Zn) 2.54 -2.28 -1.90 -1.88 -2.04 0.59", "In 31 (5 O, was 6 O) 2.61 -169 -137 -137 -146 0.78", "O 116 (In4) 2.74 2.34 -3.35 3.16 -3.39 0.98", "O 125 (In3Zn) 2.89 -1.09 1.39 1.25 1.55 0.81", "O 113 (In2Ga) 2.91 5.20 5.07 4.61 5.37 0.03", "O 145 (In3) 2.94 4.67 5.00 4.40 5.26 0.55", "O 142 (In3Zn) 3.08 3.60 2.99 2.82 3.19 0.23", "O 119 (In3Zn) 3.12 -2.59 2.41 2.19 2.49 0.42", "O 133 (In4) 3.40 -2.44 -2.71 -2.52 -2.87 0.84", "O 76 (In3Ga) 3.58 2.59 2.78 2.69 2.89 0.46", "O 120 (In4) 3.62 0.98 -0.93 -0.80 -1.00 0.98", "O 134 (In2Ga2) 3.67 3.73 -2.87 -2.73 -2.97 0.95", "Ga 55 (4 O) 3.74 16.2 13.5 13.6 14.1 0.26", "In 37 (6 O) 3.92 262 262 261 274 0.50", "In 4 (6 O) 3.93 287 290 289 306 0.24"]}, "run_times": ["r²SCAN ground state, with core levels and field gradients, in VASP, 2 runs (173 to 174 atoms): 433 to 561 s each on 16 vCPUs (AMD EPYC).", "LAK ground state, with core levels and field gradients, in VASP (173 atoms): 583 s on 16 vCPUs (Intel Xeon).", "HSE06 ground state, with core levels and field gradients, in VASP (173 atoms): 2,325 s on 16 vCPUs (AMD EPYC)."]}